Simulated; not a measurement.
{"formula": "Ba3UZrS6", "space_group": "R-3c", "property": "magnetic ground state among collinear orders", "method": {"name": "r²SCAN+rVV10", "program": "dft", "known_error": "On compounds of Ce, Yb and the actinides in our tests, it told rightly whether a magnet has a net moment or is an antiferromagnet in 29 of 41, and gave moments to 30 of 43 that have no magnetic order. Its competing phases and elements may have used any of our builds. Put on one zero, their energies agreed within 0.13 meV per atom in nine of ten, but about one magnetic run in fifty ended in another state."}, "notes": ["The moments are spins alone, and a site's is that within a sphere whose radius is about 0.4 of its atom's shortest bond.", "The values with spin–orbit coupling rest on a further run, with no atom moved and the spins started along c. All the others leave it out. A small change in an actinide's spin doesn't show that the coupling matters little.", "A partly filled 5f shell has several states in r²SCAN, and a calculation can end in one that is up to 0.1 eV per atom above the lowest, with another gap and another ranking of the magnetic orders.", "The moments on uranium are the spins alone, without the orbital moment, which opposes the spin and is usually as large or larger. The real moments on uranium, and their order, may be quite different, or they may vanish.", "r²SCAN puts the filled 5f levels of uranium too high and the empty ones too low, so the real gap may be much wider than r²SCAN's."], "caution": "Some of these results are doubtful; see the notes after them.", "structure": {"cell": {"a": 12.205, "c": 13.667}, "sites": [["Ba", "18e", 0.3745, 0, 0.25], ["U", "6a", 0, 0, 0.25], ["Zr", "6b", 0, 0, 0], ["S", "36f", 0.0252, 0.1828, 0.387]], "relaxed_in": "r²SCAN+rVV10", "starting_structure": "a guess, made by putting other elements into another crystal's structure, and relaxing or resizing it with learned potentials"}, "values": {"magnetic_order": "ferrimagnetic", "kind_of_order_is_decided_in_this_method": false, "net_moment_μB_per_formula_unit": 0.0, "site_moments_μB": {"U": [2.43, -2.43]}, "with_spin_orbit": {"sizes_of_spin_moments_μB": {"U": 2.3}}, "without_it_on_the_same_k_points": {"sizes_of_spin_moments_μB": {"U": 2.43}}}, "ground_state": {"method": "r²SCAN+rVV10", "program": "dft", "energy_above_hull_meV_per_atom": 0}, "notes_on_the_results": {"notes": ["By their coarse meshes of k-points, the list's energies can be several meV off.", "The magnetic order is undecided, since the states that were compared may fill their orbitals differently. The values are for the one that ends lowest. Its opposed U moments are equal, as in an antiferromagnet, and it counts as ferrimagnetic only because the cell that was calculated lacks the symmetry that relates their sites in the structure that is given. Spins are opposed in all of the U–U pairs at 6.83 Å and in 1/3 at 7.41 Å.", "This is the lowest state found from ten collinear starts. The list's distances and energies, per U, are from rougher runs with fewer k-points, on the structure relaxed from parallel spins. With the two compared states relaxed and with the full k-points, this state lies 165 meV per U below parallel spins. The list leaves out further states, from +103 up. In the list, the states at −51 and 0 are metals.", "This order drops a symmetry axis through the Zr ions, whose partly filled d level can then take a filling of its orbitals that parallel spins may have missed. So its difference from parallel spins may not be a coupling of the spins, and the order is in doubt.", "In its magnetic order, a distortion shifts atoms by up to 0.02 Å, which is averaged out in the structure that is given.", "The ground state's band edges weren't searched for again with spin–orbit coupling, so its gap with that may be too wide."]}}